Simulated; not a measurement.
{"material": "amorphous Zr₅₃Ba₄₇ oxynitride with 30% N", "family": "amorphous high-κ oxides", "design": {"base": "Zr", "second": "Ba", "second_percent": 47, "third": null, "third_percent": 0, "fourth": null, "fourth_percent": 0, "nitrogen": 30}, "nominal_atomic_percent": {"Ba": 20.17, "N": 17.13, "O": 39.96, "Zr": 22.74}, "method": "One cell of this glass, which learned potentials quenched from the melt and DFT then relaxed. One cell's values scatter about the glass's. Springs kept the hot anions from pairing. So fast a quench leaves more disorder than a real glass has, and the composition may really crystallise or unmix. VASP then calculated the cells in r²SCAN+rVV10 at one k-point, without spin. A cell counts as relaxed if no force is over 0.15 eV/Å. A learned potential proposes how the ions follow a strain or a field, and directions in which it slides are pinned. That can leave one cell's modulus a fifth too high. The moduli are Voigt's averages, an upper bound. Neighbours are counted within 1.32 times the cation's usual distance to its three nearest anions, and their means are over the cations. The mean bond length averages each kind of bond's median. The formation energy is from the elements' crystals and molecules, whose runs had their own cutoff and k-meshes, with no correction. The electrons' responses are plain r²SCAN's. The spectrum is of independent electrons on a finer mesh, with the empty bands raised by HSE06's shift. Tauc's line is fitted where α is 30,000 to 200,000 per cm, and no gap is given where it ends well below the cells' lowest transitions. The index is at 633 nm, from ε∞ in a finite field, with that spectrum's dispersion.", "check_against_measurements": {"summary": "Against measurements on dense films and bulk glasses of oxides and oxynitrides, this method's mean error, and its root-mean-square error in a change, were: density 1% low and 5% (45 cases); Young's modulus 18% low and 21% (29 cases); index 1% high and 3% (34 cases); dielectric constant κ 3% low and 37% (76 cases); Tauc gap 13% low and 23% (31 cases, and 1 with no value). Over amorphous materials of all sorts, they were 1% high and 2% for 50 bond lengths, and 1% high and 13% for 53 coordination numbers. No formation energy or thermal conductivity was compared.", "properties": {"density": {"bar": "met", "least_change_taken_as_resolved": "12%"}, "Young's modulus": {"bar": "missed, with an error in a change of 21% (23% among films), against a bar of 11% and 64% for predicting no change", "least_change_taken_as_resolved": "26%"}, "refractive index": {"bar": "missed, with an error in a change of 4.1% among films, against a bar of 3.5% and 19% for predicting no change", "least_change_taken_as_resolved": "7%"}, "dielectric constant κ": {"bar": "missed, with an error in a change of 37% (45% among films), against a bar of 15% and 90% for predicting no change", "least_change_taken_as_resolved": "57%"}, "Tauc gap": {"bar": "missed, with an error in a change of 23%, against a bar of 9% and 39% for predicting no change", "least_change_taken_as_resolved": "26%"}, "mean bond length": {"bar": "missed, with an error in a change of 2.7% among films, against a bar of 2% and 22% for predicting no change", "least_change_taken_as_resolved": "4%"}, "mean coordination number": {"bar": "missed, with an error in a change of 13% (15% among films), against a bar of 10% and 69% for predicting no change", "least_change_taken_as_resolved": "17%"}}}, "known_limit": "In the comparison with measurements, five of nine films with much La or Zr had a calculated κ of 1.6 to 1.8 times the measured one, though two of LaLuO₃ had a third too little. So a rise in κ that comes from adding either may not be real.", "atoms_in_the_cell": {"Ba": 21, "N": 18, "O": 42, "Zr": 24}, "density_g_per_cm3": 5.391, "youngs_modulus_gpa": 73.516, "mean_coordination": 5.956, "mean_bond_length_angstrom": 2.455, "formation_energy_ev_per_atom": -2.786, "static_dielectric_constant": 21.108, "refractive_index": 2.179, "tauc_gap_ev": 3.355, "bulk_modulus_gpa": 64.887, "shear_modulus_gpa": 28.035, "electronic_dielectric_constant": 4.484, "hse06_gap_between_levels_at_gamma_ev": 3.264, "failures": [], "structure_from_the_learned_potential": {"cubic_cell_side_angstrom": 12.303, "positions_angstrom": {"Ba": [[10.868, 4.907, 3.221], [5.406, 10.3, 6.719], [1.142, 2.037, 10.996], [9.461, 2.126, 9.113], [1.187, 8.516, 3.559], [1.893, 8.589, 7.116], [11.909, 8.436, 10.014], [3.065, 4.29, 1.253], [0.028, 5.698, 0.144], [8.345, 9.019, 4.106], [7.496, 8.9, 10.784], [4.914, 7.183, 4.744], [3.045, 1.976, 7.873], [6.872, 3.636, 2.916], [12.199, 11.657, 7.666], [9.0, 10.256, 7.276], [1.582, 2.086, 3.75], [3.615, 10.915, 10.035], [3.633, 6.325, 10.0], [6.232, 1.558, 6.038], [7.369, 12.28, 1.639]], "N": [[10.041, 2.215, 6.407], [11.434, 1.072, 3.533], [8.661, 4.284, 10.877], [5.282, 4.082, 10.62], [7.055, 2.775, 0.351], [8.012, 4.53, 7.817], [8.987, 11.7, 9.629], [1.122, 0.726, 1.061], [2.94, 11.975, 3.315], [3.366, 9.727, 5.064], [9.684, 11.664, 4.941], [0.536, 9.07, 0.783], [3.912, 8.41, 2.217], [10.96, 11.435, 1.125], [0.058, 6.709, 5.201], [10.845, 4.83, 7.685], [8.841, 7.314, 8.876], [7.135, 6.82, 12.214]], "O": [[1.026, 1.21, 6.198], [9.337, 1.903, 2.063], [8.691, 4.817, 1.488], [4.137, 1.951, 0.805], [2.388, 4.686, 3.729], [0.517, 10.78, 5.205], [11.323, 8.899, 7.403], [12.191, 2.527, 8.777], [5.017, 11.407, 1.601], [12.213, 11.517, 10.684], [8.943, 3.753, 4.395], [5.283, 5.239, 1.201], [10.078, 1.344, 11.721], [9.267, 6.413, 5.956], [6.577, 1.955, 9.249], [8.597, 8.989, 1.484], [1.564, 4.508, 10.47], [5.862, 6.152, 8.407], [3.61, 1.263, 10.357], [10.937, 9.39, 3.247], [7.138, 12.045, 7.374], [2.979, 6.586, 6.054], [4.955, 3.492, 7.257], [2.72, 10.811, 0.174], [10.519, 7.084, 1.366], [7.497, 1.308, 3.916], [1.457, 4.106, 7.204], [11.477, 3.31, 0.931], [11.328, 5.836, 10.246], [2.263, 11.109, 7.654], [6.248, 0.178, 11.329], [4.056, 0.381, 6.095], [5.994, 10.428, 9.29], [0.589, 6.67, 8.155], [10.077, 9.593, 11.496], [2.482, 6.551, 0.283], [7.016, 8.315, 6.343], [6.868, 7.069, 2.728], [2.196, 8.64, 10.472], [6.145, 10.167, 4.09], [4.66, 8.176, 11.774], [0.005, 3.778, 4.981]], "Zr": [[6.131, 4.03, 8.671], [6.76, 4.719, 11.874], [7.551, 6.751, 7.453], [11.297, 1.244, 1.523], [5.339, 7.254, 1.146], [6.994, 12.168, 9.397], [9.521, 5.463, 9.421], [0.665, 11.131, 0.293], [0.371, 4.816, 8.871], [10.246, 11.608, 11.219], [10.664, 9.195, 1.234], [9.474, 1.455, 4.408], [9.331, 4.263, 6.329], [1.575, 5.312, 5.468], [5.305, 1.966, 11.306], [3.312, 0.16, 1.366], [4.405, 10.233, 3.196], [11.323, 11.301, 3.943], [11.171, 6.944, 6.785], [2.624, 8.542, 0.18], [8.415, 6.887, 1.403], [12.056, 2.708, 6.655], [2.532, 11.535, 5.41], [9.123, 3.078, 0.321]]}}, "structure_relaxed_by_dft": {"cubic_cell_side_angstrom": 12.27, "positions_angstrom": {"Ba": [[10.767, 4.766, 3.1], [5.491, 10.352, 6.556], [1.129, 2.04, 11.008], [9.481, 2.116, 9.018], [1.198, 8.523, 3.583], [1.911, 8.607, 7.156], [11.804, 8.446, 10.006], [3.018, 4.203, 1.184], [0.165, 5.785, 0.188], [8.364, 8.816, 4.143], [7.358, 8.941, 10.836], [4.818, 7.037, 4.666], [3.043, 1.932, 7.87], [6.767, 3.538, 2.884], [12.144, 11.657, 7.585], [8.955, 10.204, 7.29], [1.615, 2.158, 3.676], [3.724, 10.838, 10.016], [3.585, 6.295, 9.86], [6.253, 1.652, 5.999], [7.388, 11.856, 1.961]], "N": [[10.059, 2.25, 6.363], [11.434, 1.084, 3.545], [8.498, 4.208, 10.772], [5.157, 4.032, 10.599], [6.947, 2.631, 0.304], [7.963, 4.543, 7.764], [9.003, 11.736, 9.618], [1.149, 0.657, 1.053], [2.951, 11.95, 3.299], [3.391, 9.72, 5.047], [9.631, 11.615, 4.853], [0.523, 8.936, 0.734], [3.833, 8.392, 2.224], [10.929, 11.405, 1.196], [0.144, 6.755, 5.261], [10.805, 4.858, 7.698], [8.793, 7.322, 8.886], [6.972, 6.778, 12.125]], "O": [[1.068, 1.257, 6.139], [9.462, 2.168, 2.096], [8.511, 4.771, 1.367], [4.109, 1.924, 0.797], [2.588, 4.798, 3.809], [0.521, 10.779, 5.136], [11.288, 8.93, 7.412], [12.154, 2.549, 8.75], [5.0, 11.325, 1.554], [12.136, 11.474, 10.694], [8.83, 3.754, 4.404], [5.271, 5.096, 1.227], [10.18, 1.434, 11.745], [9.26, 6.453, 5.937], [6.491, 1.934, 9.23], [8.512, 8.96, 1.508], [1.542, 4.546, 10.51], [5.841, 6.13, 8.458], [3.516, 1.183, 10.364], [10.903, 9.295, 3.238], [7.223, 12.139, 7.31], [3.016, 6.57, 6.233], [4.922, 3.515, 7.251], [2.684, 10.744, 0.141], [10.397, 7.003, 1.319], [7.522, 1.261, 3.853], [1.462, 4.121, 7.238], [12.118, 3.328, 1.242], [11.25, 5.77, 10.317], [2.249, 11.149, 7.622], [6.087, 0.028, 11.183], [4.084, 0.423, 6.052], [6.088, 10.361, 9.077], [0.553, 6.684, 8.222], [9.978, 9.601, 11.507], [2.952, 6.557, 0.271], [6.939, 8.238, 6.28], [6.72, 7.017, 2.689], [2.164, 8.557, 10.404], [6.226, 10.202, 3.931], [4.696, 8.435, 11.74], [0.068, 3.837, 4.949]], "Zr": [[6.098, 4.014, 8.683], [6.62, 4.686, 11.862], [7.494, 6.737, 7.467], [11.357, 1.35, 1.539], [5.091, 7.18, 1.045], [7.001, 12.146, 9.32], [9.447, 5.454, 9.438], [0.624, 11.077, 0.329], [0.337, 4.809, 8.901], [10.191, 11.608, 11.263], [10.583, 9.097, 1.245], [9.492, 1.485, 4.393], [9.31, 4.317, 6.294], [1.637, 5.328, 5.504], [5.25, 1.874, 11.245], [3.305, 0.131, 1.335], [4.393, 10.187, 3.175], [11.277, 11.263, 3.851], [11.174, 6.958, 6.802], [2.614, 8.589, 0.127], [8.236, 6.845, 1.37], [12.076, 2.744, 6.611], [2.54, 11.539, 5.375], [8.896, 2.975, 0.245]]}}, "run_times": ["melt and quench on the learned potential PET-MAD-S 1.6 (with VASP's single points, to correct its pressure), 6 runs (98 to 105 atoms): 7,634 to 9,557 s each on 4 vCPUs (AMD EPYC).", "r²SCAN+rVV10 relaxation in VASP, 6 runs (98 to 105 atoms): 688 to 1,620 s each on 16 vCPUs (AMD EPYC, Intel Xeon).", "r²SCAN response to a field in VASP, 4 runs (98 to 105 atoms): 1,868 to 4,744 s each on 16 vCPUs (AMD EPYC, Intel Xeon).", "r²SCAN+rVV10 force constants in VASP, 4 runs (98 to 105 atoms): 1,052 to 1,100 s each on 16 vCPUs (AMD EPYC, Intel Xeon).", "r²SCAN+rVV10 elastic constants in VASP, 6 runs (98 to 105 atoms): 1,124 to 1,829 s each on 16 vCPUs (AMD EPYC, Intel Xeon).", "HSE06 levels in VASP, 4 runs (98 to 105 atoms): 368 to 654 s each on 16 vCPUs (AMD EPYC, Intel Xeon).", "r²SCAN optical spectrum in VASP, 4 runs (98 to 105 atoms): 971 to 1,563 s each on 16 vCPUs (AMD EPYC, Intel Xeon)."]}